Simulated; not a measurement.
{"formula": "ZnBe2Se3", "space_group": "Cc", "property": "core-level shift in X-ray photoemission", "of": {"line": "Be 1s", "reference": "beryllium, in space group 194"}, "method": {"name": "r²SCAN without spin–orbit coupling, with a core electron taken out of one atom in a supercell of 36 atoms, and the valence electrons relaxed (ΔSCF). Our own script subtracts the reference crystal's result", "program": "VASP 6.6.1, with our DFT code and pydefect 0.10.1 for a charged supercell's images", "known_error": "In our tests on 31 lines of mostly covalent crystals with a gap and no oxygen or halogen, it missed the measured shifts by 0.3 eV on average, usually too high, and by about 0.9 in diamond, AlN and ZnS, while in ionic oxides most shifts were about 1 eV too high."}, "notes": ["The hole leaves the supercell charged. The screening part includes a correction of +0.40 eV for its periodic images, with the electrons' permittivity of 5.8 to 5.9 that our DFT code gives in r²SCAN.", "Counted from the valence band's top, as the known error's measurements of such crystals are too, a shift tells as much of that top as of the atom's charge. Counted from the Fermi level, as most spectra are, the line would lie higher by up to that top's real distance from the conduction band. The top is r²SCAN's, whose error differs between kinds of state, so a small shift between two crystals with unlike tops may be the functional's.", "The sites of Be are numbered as the structure lists them, and a value without a site is the mean over its atoms.", "A positive shift is a higher binding energy than the reference's. The initial-state part is from the level's depth in the ground state, and the screening part is positive where the hole is screened less well than in the reference. Satellites, vibrations and surfaces are left out.", "The level's depth is from the crystal's own cell, and the screening part from two runs of the supercell with the same settings, with the hole and without. There the hole's atom is a species of its own, and the others may have softer PAW files.", "The reference was calculated at its measured structure.", "The remaining notes are on the crystal's structure and ground state.", "The gap in r²SCAN is typically 20 to 30% too narrow, by our tests."], "structure": {"cell": {"a": 6.517, "b": 11.322, "c": 6.505, "beta": 109.1}, "sites": [["Zn", "4a", 0, 0.0863, 0], ["Be", "4a", -0.0002, 0.4167, 0.0014], ["Be", "4a", 0.002, 0.2543, 0.502], ["Se", "4a", 0.1047, 0.4183, 0.3682], ["Se", "4a", 0.1349, 0.2621, 0.8701], ["Se", "4a", 0.1394, 0.0951, 0.3934]], "relaxed_in": "r²SCAN", "starting_structure": "a calculated one from the Alexandria database"}, "values": {"binding_energy_from_the_valence_band_top_eV": 112.17, "binding_energy_shift_eV": 0.37, "initial_state_part_eV": -0.16, "screening_part_eV": 0.53, "binding_energy_from_the_valence_band_top_by_site_eV": {"Be1": 112.15, "Be2": 112.2}, "binding_energy_shift_by_site_eV": {"Be1": 0.35, "Be2": 0.4}, "initial_state_part_by_site_eV": {"Be1": -0.19, "Be2": -0.14}, "screening_part_by_site_eV": {"Be1": 0.53, "Be2": 0.54}, "counted_from": "the valence band's top", "reference_counted_from": "the Fermi level"}, "ground_state": {"method": "r²SCAN", "program": "our DFT code", "energy_above_hull_meV_per_atom": 14, "magnetic_order": "none"}, "run_times": {"this_property": ["Our DFT code, r²SCAN DFPT permittivity and Born charges with their ground state (12 atoms, 36 k-points, further k-points of its own for the field's response): 27 s on 16 vCPUs (AMD EPYC).", "pydefect, image-charge correction: 2 s on 4 vCPUs (AMD EPYC).", "Its runs, timed or not, include those on its reference."]}}